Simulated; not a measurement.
{"film": "amorphous In–Ga–Zn oxide (In:Ga:Zn = 2:1:1)", "defect": "one added H", "method": "Plane-wave PAW DFT in VASP 6.6.1, with the potentials In_d, Ga_d_GW, Zn, O and H, at 450 eV, in a periodic amorphous cell of about 72 metal atoms, made self-consistent at the one k-point (¼, ¼, ¼). Each run begins with a rough one in PBEsol, which in a charged cell gives a BRMIX warning, as it starts from neutral atoms. Every run is a single point at a structure that r²SCAN relaxed in our DFT code, in a cell that a learned potential had quenched. A defect's structure is a minimum from a search about one site. It needn't be the lowest there, nor its charge the stable one. The cell has one defect for about 100 O, and a uniform background cancels any charge. Its O are matched to the perfect film's by the least movement, which also names any vacant site, and a distance from the defect is from the nearest of that site and its H. r²SCAN and LAK are meta-GGAs, and HSE06 is a screened hybrid. A shift is a core electron's binding energy, as XPS sees it, less its element's mean in the perfect cell. An initial-state shift has no hole, and is that of the depth of r²SCAN's 1s level, for the metals too. A shift with the hole comes from the cost in total energy of taking an electron from one atom's O 1s, In 3d, Ga 2p or Zn 2p shell and out of the cell, while the valence electrons relax, without spin, and the atoms and the other core electrons are held. That cost less the 1s level's depth is set against its mean over eight O, or two atoms of that metal, drawn at random from the perfect cell, and the difference is added to the initial-state shift. A defect's cell is aligned with the perfect one on the levels of the half of the atoms that lie furthest from the defect. The atoms described are any hydroxyl's O, the nearest metal to any H on metal and, where electrons are trapped, the nearby metal or pair of metals whose spheres gain most s electrons in r²SCAN. Beside an H, those must also match the metals that hold the electrons in our DFT code. If that leaves no O or no metal, the most changed one is added, which is that within 4 Å whose 1s level the defect moves most, up or down. In, Ga and Zn count as bonded to O within 2.65, 2.35 and 2.5 Å, and to H within 2.45, 2.2 and 2.25, and H to O within 1.3.", "film's_making": "The film is modelled by 8 cubic, periodic and stoichiometric cells of 171 atoms, with no surface and no hydrogen of their own. A learned potential cooled each from a melt, at 10 K/ps from 1,900 to 700 K, at no pressure. r²SCAN relaxed the cells to zero pressure, though a cube keeps a shear stress of about 1 GPa, and aged them: it put a vacancy (neutral, and +2) or a proton at each O, or a hydride beside each metal atom, relaxed, undid that and relaxed again, and kept any form that was over 0.04 eV lower with no O–O or metal–metal bond. A wider search can still find lower ones. A sputtered or ALD film isn't made so, and its structure may differ.", "known_errors": "An initial-state shift can have the wrong sign beside a defect: in our first 450 or so defects, r²SCAN's hole added 0.4 to 1.0 eV at a hydroxyl, and took 0.3 to 1.0 eV from a metal with trapped electrons, 0.2 ± 0.1 from a hydride's metal and 0.1 ± 0.2 from an O beside a vacancy. Beside a charged defect that was alone, with no free carriers, the shifts would be roughly 0.2 eV higher for each positive charge and lower for each negative one, which can be 100% of them, and that isn't added. The few drawn atoms leave the zero of the shifts with a hole unsure by about 0.04 eV, or 8% of a shift of 0.5 eV. In five defects' cells, a cutoff of 600 eV or four k-points moved r²SCAN's shifts by at most 0.01 eV, or 2% of their mean size. Between gases, such shifts were within about 5% of those of PySCF with all electrons, though each metal had only two or three gases. No larger cell was tried, and no second code has repeated a film.", "lab_check": "Against hydroxyls' measured O 1s shifts in eight crystalline hydroxides and oxyhydroxides, r²SCAN's were 14% (0.16 eV) off on average, mostly too small, which passes our bar of 25%. LAK's and HSE06's were 12% off. In amorphous InGaZnO₄, ZnGa₂O₄ and ZnAl₂O₄, seven separations of O 1s from a metal's line, less the same in that metal's own oxide, were 92% (0.23 eV) off in r²SCAN, which misses that bar, though the sources themselves scatter by 0.1 to 0.3 eV. The shifts of metal–metal bonds in GaSe and InSe had the right sign and were 33% too small, but are too few for a test. No shift at a vacancy or a hydride was checked.", "series": "XPS shifts: added H atoms in amorphous In–Ga–Zn oxide (In:Ga:Zn = 2:1:1)", "cell": {"name": "cell 1, site 144", "atoms_with_no_defect": "In36 Ga18 Zn18 O99", "side_Å": 13.07, "film's_density_g/cm³": 6.1}, "charge": "−1", "hydrogen_is": "H on metal", "atoms_within_4_Å_of_the_defect_or_described_below,_by_their_numbers_in_this_cell,_xyz_in_Å": "H 171: 0.00 0.00 0.00; Ga 40: 1.69 0.03 0.49; In 20: -1.25 0.97 -1.35; O 141: -1.25 2.15 0.48; O 100: 1.46 1.78 1.17; O 156: 2.23 -0.59 -1.17; O 123: -0.22 -2.56 -0.48; Zn 68: -1.85 -1.82 0.36; O 140: 1.54 -1.44 1.65; Zn 61: -1.37 0.99 2.09; O 101: -2.69 -0.50 -0.84; O 88: 0.30 2.34 -1.71; In 3: 0.91 -1.87 -2.14; O 144: -0.67 -0.50 -2.87; Ga 43: 0.55 2.95 0.03; O 166: -1.94 -0.94 2.19; Zn 67: -0.15 -1.58 2.82; O 109: 0.04 0.50 3.34; O 84: 3.69 0.54 0.81; In 32: 0.96 -3.69 0.74", "about_this_form": ["This form came from a search for H on metal, which usually isn't the lowest at this charge: in r²SCAN a hydroxyl beside a metal–metal bond is often lower."], "atoms": [{"line": "O 1s of atom 84", "is": "the most changed O within 4 Å", "neighbours_(and_how_many_O_each_metal_has)": "Zn at 2.05 Å (4 O), Ga at 2.08 Å (4 O), In at 2.16 Å (6 O), In at 2.19 Å (6 O)", "from_the_defect_Å": 3.81, "in_the_perfect_film": "Ga at 1.91 Å (4 O), Zn at 2.08 Å (4 O), In at 2.18 Å (5 O), In at 2.20 Å (6 O)", "moved_from_there_Å": 0.14, "initial-state_shift_in_r²SCAN_eV": -0.17, "of_which_the_change_from_the_perfect_film_eV": -0.42, "shift_with_the_hole_eV": {"r²SCAN": -0.26, "LAK": -0.27, "HSE06": -0.28}}, {"line": "Ga 2p of atom 40", "is": "the nearest metal to an H on metal", "neighbours": "O at 1.85, 1.87, 1.89 and 2.08 Å; H at 1.76 Å; nearest metal In at 3.12 Å", "from_the_defect_Å": 1.76, "in_the_perfect_film": "O at 1.82, 1.82, 1.84 and 1.91 Å; nearest metal In at 2.98 Å", "moved_from_there_Å": 0.34, "initial-state_shift_in_r²SCAN_eV": -0.06, "of_which_the_change_from_the_perfect_film_eV": -0.13, "shift_with_the_hole_eV": {"r²SCAN": -0.23, "LAK": -0.27, "HSE06": -0.25}}], "other_atoms_within_4_Å": {"columns": "the atom (and its neighbours), its distance from the defect in Å, its initial-state shift in r²SCAN, and the change in that from the perfect film, in eV", "rows": ["In 20 (5 O and 1 H, was 5 O) 2.08 -0.12 -0.22", "O 141 (In2GaZn) 2.53 0.24 -0.15", "O 100 (In2Ga2, was InGa2) 2.58 -0.05 -0.10", "O 156 (In2Ga) 2.58 -0.43 -0.30", "O 123 (In2Zn) 2.62 -0.34 -0.14", "Zn 68 (4 O) 2.62 -0.37 0.09", "O 140 (In2GaZn) 2.68 0.27 -0.15", "Zn 61 (4 O) 2.69 0.26 0.02", "O 101 (In2GaZn) 2.86 -0.14 -0.02", "O 88 (In2Ga) 2.92 -0.25 -0.06", "In 3 (6 O, was 5 O) 2.99 -0.06 -0.10", "O 144 (In3Zn) 2.99 0.43 -0.08", "Ga 43 (5 O) 3.01 0.03 -0.06", "O 166 (InZn3) 3.08 0.22 0.02", "Zn 67 (5 O) 3.24 -0.06 0.01", "O 109 (In2Zn2) 3.37 -0.20 0.02", "In 32 (5 O) 3.89 0.13 0.00"]}, "initial-state_shifts_in_r²SCAN_of_the_cell's_99_O": {"mean_change_from_the_perfect_film_of_the_11_within_4_Å_eV": -0.12, "greatest_eV": {"here": 0.95, "at_the_same_sites_in_the_perfect_film": 1.03}, "number_over_+0.8_eV": {"here": 1, "at_the_same_sites_in_the_perfect_film": 1}}, "rough_addition_to_the_shifts_beside_the_defect_if_it_were_alone,_with_no_background_or_free_carriers,_as_a_point_charge_in_the_film's_calculated_static_permittivity_eV": -0.19, "mean_seconds_for_one_hole_on_16_vCPUs,_with_the_last_two_starting_from_r²SCAN's_orbitals": {"the start in PBEsol": 212, "r²SCAN": 285, "LAK": 386, "HSE06": 2504}, "run_times": ["r²SCAN ground state, with core levels and field gradients, in VASP, 2 runs (171 to 172 atoms): 499 to 657 s each on 16 vCPUs (AMD EPYC, Intel Xeon).", "single points with a core hole in r²SCAN, then LAK, then HSE06, in VASP, 2 runs (172 atoms): 3,365 to 3,411 s each on 16 vCPUs (AMD EPYC, Intel Xeon).", "LAK ground state, with core levels and field gradients, in VASP (172 atoms): 1,379 s on 16 vCPUs (AMD EPYC).", "HSE06 ground state, with core levels and field gradients, in VASP (172 atoms): 3,098 s on 16 vCPUs (AMD EPYC)."]}